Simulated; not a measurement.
{"formula": "Sc6IrTe2", "space_group": "P-62m", "property": "magnetic ground state among collinear orders", "method": {"name": "r²SCAN", "program": "dft", "known_error": "On metals with no moment on V to Ni or in an f shell in our tests, it told rightly whether a magnet has a net moment or is an antiferromagnet in 4 of 7, gave moments to 7 of 18 that have no magnetic order, and made weak magnets' moments several times too large."}, "notes": ["The moments are spins alone, and a site's is that within a sphere whose radius is about 0.4 of its atom's shortest bond.", "A label such as Sc1 counts that element's sites, in the structure's order.", "The values with spin–orbit coupling rest on a further run, with no atom moved and the spins started along c. All the others leave it out.", "The polarisation is averaged over about 0.1 eV."], "caution": "Some of these results are doubtful; see the notes after them.", "values": {"magnetic_order": "ferromagnetic", "kind_of_order_is_decided_in_this_method": false, "net_moment_μB_per_formula_unit": 0.82, "magnetisation_T": 0.048, "site_moments_μB": {"Sc1": 0.08, "Sc2": 0.06, "Ir": 0.04}, "spin_polarisation_at_fermi_level_percent": 6, "with_spin_orbit": {"net_spin_moment_μB_per_formula_unit": 0.88}, "without_it_on_the_same_k_points": {"net_spin_moment_μB_per_formula_unit": 0.88}, "list_of_orders": [{"order": "parallel spins", "energy_meV_per_magnetic_atom": 0}, {"order": "no moments", "energy_meV_per_magnetic_atom": 1.8}]}, "structure": {"cell": {"a": 7.747, "c": 3.832}, "sites": [["Sc", "3f", 0.3874, 0, 0], ["Sc", "3g", 0.7597, 0, 0.5], ["Ir", "1a", 0, 0, 0], ["Te", "2d", "1/3", "2/3", 0.5]], "relaxed_in": "r²SCAN", "starting_structure": "a calculated one from the Materials Cloud three-dimensional crystals database, as copied in the data set Massive Atomic Diversity"}, "ground_state": {"method": "r²SCAN", "program": "dft", "energy_above_hull_meV_per_atom": 8}, "notes_on_the_results": {"notes": ["By their coarse meshes of k-points, the list's energies can be several meV off.", "The magnetic order is undecided, since the lowest states are too close to rank with confidence. One of them has no moments, and the values are for another. The pairs that Te bridges at over 140° are Sc–Te–Sc at 5.74 Å (141°). DFT often gives a metal weak moments that the real one lacks, so this one's may not be real.", "This is the lowest state found from eight collinear starts. The list's distances and energies, per Sc, are from rougher runs with fewer k-points, on the structure relaxed from parallel spins. With the full k-points, and relaxed only where that promised a gain, the best other state lies 1.5 meV per Sc higher."]}}